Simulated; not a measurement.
{"formula": "HfP2O7", "space_group": "Pa-3", "property": "relaxed structure and formation energy", "method": {"name": "r²SCAN", "program": "dft", "known_error": "On oxides and halides in our tests, it missed measured formation enthalpies by 0.07 eV per atom and volumes by 1% on average. Its competing phases and elements may have used any of our builds. Put on one zero, their energies agreed within 0.13 meV per atom in nine of ten, but about one magnetic run in fifty ended in another state."}, "notes": ["The values with spin–orbit coupling rest on a further run, with no atom moved. All the others leave it out.", "The hull is built from a list of measured and predicted phases of these elements, in the same method. Most of those were relaxed by a learned potential and then loosely by DFT, which in a few left the potential's cell as it was.", "In our tests the cohesive energies of 22 transition metals missed by 0.4 eV per atom on average, and a compound carries its elements' errors in proportion.", "A label such as O1 counts that element's sites, in the structure's order.", "The formation energy is relative to hcp Hf, black P (measured enthalpies usually start from red P or else from white P, which lies higher) and O₂ molecules.", "The relaxed crystal is itself among the listed phases, one from the Materials Project.", "The gap in r²SCAN is typically 20 to 30% too narrow, by our tests."], "caution": "Some of these results are doubtful; see the notes after them.", "structure": {"cell": {"a": 8.427}, "sites": [["Hf", "4a", 0, 0, 0], ["P", "8c", 0.3922, 0.3922, 0.3922], ["O", "4b", 0.5, 0.5, 0.5], ["O", "24d", 0.0572, 0.7228, 0.4205]], "relaxed_in": "r²SCAN", "before_relaxation": {"source": "a calculated one from the Materials Cloud three-dimensional crystals database, as copied in the data set Massive Atomic Diversity", "space_group": "Pa-3", "cell": {"a": 8.433}, "sites": [["Hf", "4a", 0, 0, 0], ["P", "8c", 0.3917, 0.3917, 0.3917], ["O", "4b", 0.5, 0.5, 0.5], ["O", "24d", 0.0576, 0.7211, 0.4208]]}}, "values": {"formation_energy_eV_per_atom": -2.868, "energy_above_hull_meV_per_atom": 18, "cohesive_energy_eV_per_atom": 6.17, "band_gap_eV": 6.02, "gap_is_direct": false, "least_direct_gap_eV": 6.09, "density_g_per_cm3": 3.91, "volume_Å3_per_atom": 14.96, "magnetic_order": "none", "formation_energy_with_spin_orbit_eV_per_atom": -2.866, "band_gap_with_spin_orbit_eV": 5.96, "least_direct_gap_with_spin_orbit_eV": 6.02, "dimensions_of_bonding": 3, "is_polar": false, "nearest_neighbours_Å": {"P–O": 1.51, "Hf–O": 2.05}, "neighbours": {"Hf": "6 O at 2.05 Å [HfO₆ octahedron]", "P": "4 O (3 at 1.51 and 1 at 1.57 Å)", "O1": "2 P at 1.57 Å (180° apart)", "O2": "1 P at 1.51 Å and 1 Hf at 2.05 Å (P–O–Hf 170°)"}, "lowest_mixture_of_other_formulas": [{"formula": "Hf2O(PO4)2", "space_group": "C2/m", "share_of_atoms": 0.65, "formation_energy_eV_per_atom": -3.12, "structure_is_from": "the Materials Project"}, {"formula": "P2O5", "space_group": "Pnma", "share_of_atoms": 0.35, "formation_energy_eV_per_atom": -2.118, "structure_is_from": "the Materials Project"}], "energy_above_that_mixture_meV_per_atom": -98}, "measured": ["Measured: density 4.278 g/cm³ (X-ray)."], "notes_on_the_results": {"notes": ["A learned potential took the relaxation's first steps, and DFT finished it. Its relaxation looked for no distortion of lower symmetry, except any that an order of spins or orbitals brings. A separate calculation of its harmonic phonons, in the same method, gave an imaginary mode. That may mean that the crystal would distort at 0 K. These values are for the structure as given.", "Through its 6 O, Hf shares corners with 6 P. Through its 4 O, P shares corners with 3 Hf and 1 P (P–O–P 180°).", "The crystal lies 18 meV per atom above another structure of this formula, one from the Materials Project in space group P2_1/c. That structure has a formation energy of −2.886 eV per atom and 14.8 Å³ per atom, and is listed with 40 atoms in its primitive cell. On its own mesh of k-points, that structure's gap is 5.9 eV in r²SCAN.", "No moments survive from a start with parallel spins.", "The band gap is indirect, from a point near k = (0.33, 0, 0.2) to Γ. At their nearest, the two edges' k-points lie 0.29 Å⁻¹ apart. The least direct gap lies at Γ. Here k is in the reciprocal axes of the conventional cell."]}, "run_times": {"relaxation_and_ground_state": ["The learned potential PET-MAD, first guess at the structure, which DFT may not use (40 atoms): 11 s on 4 vCPUs (AMD EPYC).", "r²SCAN single point, 2 runs (40 atoms): 8 s (3×3×3 k-mesh, spin-polarised) and 10 s (5×5×5 k-mesh) on 16 vCPUs (AMD EPYC).", "r²SCAN single point (40 atoms, 3×3×3 k-mesh): 13 s on 4 vCPUs (AMD EPYC).", "r²SCAN relaxation (40 atoms, 3×3×3 k-mesh, 3 steps): 8 s on 16 vCPUs (AMD EPYC).", "r²SCAN single point with band energies, 2 runs (40 atoms, 3×3×3 k-mesh): 14 s (bands at 31 k-points) and 14 s (bands at 21 k-points) on 16 vCPUs (AMD EPYC).", "r²SCAN+SOC single point with band energies, 2 runs (40 atoms, 3×3×3 k-mesh, bands at 11 k-points): 19 to 25 s each on 16 vCPUs (AMD EPYC).", "Together these used 28 vCPU-minutes."]}}